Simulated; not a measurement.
{"formula": "SrSeO4", "space_group": "P2_1/c", "property": "the gap in a hybrid made for molecules, with unscreened exchange at long range", "method": {"name": "a long-range corrected hybrid, starting from the crystal as relaxed in r²SCAN", "program": "dft", "settings": {"hybrid": "LC-wPBE"}, "run_in": "LC-ωPBE", "as_run": ["The DFT code calculated the crystal as relaxed in r²SCAN, with no atom moved, in LC-ωPBE, which has no exact exchange at short range and 100% at long range, on PBE."], "in_general": "CAM-B3LYP (Yanai et al., 2004) and LC-ωPBE (Vydrov and Scuseria, 2006) lack a crystal's screening. Spin–orbit coupling and zero-point motion are left out. Allowing for those, in our tests CAM-B3LYP's gaps were 1 to 3 eV too wide in semiconductors and main-group oxides, and LC-ωPBE's 4 to 5, reaching 5 and 7 with partly filled d shells. CAM-B3LYP was within about 1 eV in alkali halides and alkaline-earth fluorides. The DFT code gives the levels and the moments. Our own scripts find the band edges, taking levels between the k-mesh's points from a like hybrid of shorter range."}, "notes": ["The DFT code calculated the crystal as relaxed in r²SCAN, with no atom moved, in LC-ωPBE, which has no exact exchange at short range and 100% at long range, on PBE."], "structure": {"cell": {"a": 6.871, "b": 7.355, "c": 8.665, "beta": 127.03}, "sites": [["Sr", "4e", 0.1787, 0.1567, 0.2795], ["Se", "4e", 0.3085, 0.665, 0.1935], ["O", "4e", 0.1165, 0.6621, 0.6148], ["O", "4e", 0.1913, 0.5047, 0.2469], ["O", "4e", 0.3287, 0.6099, 0.0194], ["O", "4e", 0.4108, 0.2152, 0.1241]], "relaxed_in": "r²SCAN", "starting_structure": "a measured one from the Crystallography Open Database"}, "values": {"band_gap_by_LC-ωPBE_in_eV": 11.69}, "notes_on_the_results": {"notes": ["Band gap (LC-ωPBE): 11.69 eV, indirect, from the zone-boundary point k = (0.5, 0, 0) to Γ. The least direct gap is 11.72 eV, at Γ. r²SCAN's own gap is 4.67 eV, and its least direct gap is 4.68 eV. Here k is in the reciprocal axes of the conventional cell."]}, "run_times": {"this_calculation": ["LC-ωPBE single point (24 atoms, 20 k-points): 2.6 min on 16 vCPUs (Intel Xeon).", "The DFT code, double-range-separated hybrid single point with band energies (24 atoms, 20 k-points, bands at 6 k-points): 4.7 min on 16 vCPUs (Intel Xeon).", "Together these used 2.0 vCPU-hours."]}}